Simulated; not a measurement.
{"formula": "Rb2Mg3HgF12", "space_group": "R-3m", "property": "relaxed structure and formation energy", "method": {"name": "r²SCAN", "program": "dft", "known_error": "On oxides and halides in our tests, it missed measured formation enthalpies by 0.07 eV per atom and volumes by 1% on average. Its competing phases and elements may have used any of our builds. Put on one zero, their energies agreed within 0.13 meV per atom in nine of ten, but about one magnetic run in fifty ended in another state."}, "notes": ["A learned potential took the relaxation's first steps, and DFT finished it. No distortion of lower symmetry was looked for, except any that an order of spins or orbitals brings, so the crystal may be unstable against one.", "The values with spin–orbit coupling rest on a further run, with no atom moved and the spins started along c. All the others leave it out.", "The hull is built from a list of measured and predicted phases of these elements, in the same method. Most of those were relaxed by a learned potential and then loosely by DFT, which in a few left the potential's cell as it was.", "A label such as F1 counts that element's sites, in the structure's order.", "The formation energy is relative to bcc Rb, hcp Mg, solid Hg and F₂ molecules.", "Our list of phases has no other structure of this formula, so none was compared.", "r²SCAN can choose the wrong magnetic order, or give one to a crystal that really has none."], "structure": {"cell": {"a": 7.281, "c": 18.378}, "sites": [["Rb", "6c", 0, 0, 0.4007], ["Mg", "9d", 0.5, 0, 0.5], ["Hg", "3a", 0, 0, 0], ["F", "18h", 0.1293, 0.8707, 0.1806], ["F", "18h", 0.1445, 0.8555, 0.9443]], "relaxed_in": "r²SCAN", "before_relaxation": {"source": "a calculated one from the Alexandria database", "space_group": "R-3m", "cell": {"a": 7.408, "c": 18.657}, "sites": [["Rb", "6c", 0, 0, 0.3943], ["Mg", "9d", 0.5, 0, 0.5], ["Hg", "3a", 0, 0, 0], ["F", "18h", 0.1291, 0.8709, 0.1811], ["F", "18h", 0.1469, 0.8531, 0.9435]]}}, "values": {"formation_energy_eV_per_atom": -2.862, "energy_above_hull_meV_per_atom": 62, "cohesive_energy_eV_per_atom": 3.84, "band_gap_eV": 0.57, "gap_is_direct": false, "least_direct_gap_eV": 0.58, "density_g_per_cm3": 3.97, "volume_Å3_per_atom": 15.62, "magnetic_order": "ferromagnetic", "kind_of_order_is_decided_in_this_method": true, "net_moment_μB_per_formula_unit": 2.0, "formation_energy_with_spin_orbit_eV_per_atom": -2.867, "band_gap_with_spin_orbit_eV": 0.56, "dimensions_of_bonding": 3, "is_polar": false, "nearest_neighbours_Å": {"Mg–F": 1.93, "Hg–F": 2.09, "Rb–F": 3.01}, "neighbours": {"Rb": "15 F at 3.01 to 3.66 Å and 1 Rb at 3.65 Å [3 more F at 4.36 Å]", "Mg": "6 F (4 at 1.93 and 2 at 2.06 Å) [MgF₆ octahedron, angles 86 to 94°]", "Hg": "6 F at 2.09 Å [HgF₆ octahedron, angles 82 to 98°]", "F1": "2 Mg at 1.93 Å (142° apart) and 2 Rb at 3.01 and 3.31 Å", "F2": "1 Mg at 2.06 Å, 1 Hg at 2.09 Å and 3 Rb (1 at 3.28 and 2 at 3.66 Å)"}, "shortest_distances_of_other_pairs_Å": {"Mg–Mg": 3.64, "Mg–Hg": 3.71}, "lowest_mixture_of_other_formulas": [{"formula": "MgF2", "space_group": "P4_2/mnm", "share_of_atoms": 0.5, "formation_energy_eV_per_atom": -3.835, "structure_is_from": "the Materials Project"}, {"formula": "Rb2HgF6", "space_group": "P-3m1", "share_of_atoms": 0.5, "formation_energy_eV_per_atom": -2.011, "structure_is_from": "OQMD"}], "energy_above_that_mixture_meV_per_atom": 62}, "notes_on_the_results": {"notes": ["Through its 6 F, Mg shares corners with 4 Mg (Mg–F–Mg 142°) and 2 Hg. Through its 6 F, Hg shares corners with 6 Mg. That count leaves out Rb.", "The spins lie 7.3 Å or more apart and hardly couple, so they would be paramagnetic at all but the lowest temperatures.", "The band gap is indirect, from a point near k = (0.33, 0.33, 0) to a point near k = (0.22, 0.22, 0). At their nearest, the two edges' k-points lie 0.19 Å⁻¹ apart. Both edges of the gap belong to the minority spin. The least direct gap within one spin lies at a point near k = (0.31, 0.31, 0). Here k is in the reciprocal axes of the conventional cell.", "At its size, the gap in r²SCAN is typically 20 to 40% too narrow, by our tests, and can be under half the real one."]}, "run_times": {"relaxation_and_ground_state": ["The learned potential PET-MAD, first guess at the structure, which DFT may not use (18 atoms): 11 s on 4 vCPUs (AMD EPYC).", "r²SCAN single point, 4 runs (18 atoms): from 11 s (50 k-points, light settings) to 22 s (4×4×4 k-mesh, spin-polarised, light settings) on 4 vCPUs (Intel Xeon), summing to 65 s.", "r²SCAN single point, 7 runs (spin-polarised): from 9 s (36 atoms, 25 k-points, light settings) to 17 s (36 atoms, 75 k-points) on 16 vCPUs (Intel Xeon), summing to 1.7 min.", "r²SCAN relaxation (18 atoms, 4×4×4 k-mesh, spin-polarised, 7 steps): 26 s on 16 vCPUs (Intel Xeon).", "r²SCAN single point with band energies, 3 runs (18 atoms, spin-polarised): from 9 s (50 k-points, bands at 15 k-points) to 36 s (150 k-points, bands at 63 k-points) on 16 vCPUs (Intel Xeon), summing to 60 s.", "r²SCAN+SOC single point with band energies (18 atoms, 50 k-points, bands at 15 k-points): 19 s on 16 vCPUs (Intel Xeon).", "Together these used 61 vCPU-minutes."]}}